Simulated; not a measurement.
{"formula": "Au2HfAl", "space_group": "Fm-3m", "property": "relaxed structure and ground state", "method": {"name": "BLYP", "program": "dft", "in_general": "The crystal is relaxed with density functional theory in a plane-wave PAW code, using BLYP, a GGA functional, with spin. DFT starts from a learned potential's guess (PET-MAD or PET-OMat) where that lies near the starting structure, and from the starting structure too where the guess goes far. A few collinear magnetic orders are tried wherever a moment survives, and the relaxation keeps the starting symmetry unless such an order lowers it. All this is at 0 K, for perfectly ordered crystals, without zero-point energy, spin–orbit coupling, a Hubbard U or long-range dispersion forces."}, "structure": {"cell": {"a": 6.729}, "sites": [["Au", "8c", 0.25, 0.25, 0.25], ["Hf", "4a", 0, 0, 0], ["Al", "4b", 0.5, 0.5, 0.5]], "relaxed_in": "BLYP", "starting_structure": "a calculated one from the Materials Project", "before_relaxation": {"space_group": "Fm-3m", "cell": {"a": 6.624}, "sites": [["Au", "8c", 0.25, 0.25, 0.25], ["Hf", "4a", 0, 0, 0], ["Al", "4b", 0.5, 0.5, 0.5]]}}, "values": {"volume_Å3_per_atom": 19.04, "density_g_per_cm3": 13.07, "formation_energy_eV_per_atom": -0.503, "band_gap_eV": 0.0, "magnetic_order": "none"}, "notes_on_the_results": {"notes": ["Relaxed Au₂HfAl: space group Fm-3m, 4 atoms in the primitive cell, 19.04 Å³ per atom, 13.07 g/cm³", "Neighbours: Au has 4 Hf at 2.91 Å, 4 Al at 2.91 Å and 6 Au at 3.36 Å. Hf has 8 Au at 2.91 Å and 6 Al at 3.36 Å. Al has 8 Au at 2.91 Å and 6 Hf at 3.36 Å.", "Formation energy: −0.503 eV per atom, from fcc Au (space group Fm-3m), hcp Hf (space group P6_3/mmc) and fcc Al (space group Fm-3m).", "Magnetism: no moments. No lower state came from starting with parallel spins.", "Band gap (BLYP): none, so it is a metal. The density of states at the Fermi level, averaged over about 0.1 eV, is 0.31 per eV per atom."]}, "run_times": {"this_calculation": ["BLYP single point, 4 runs (4 atoms): from 3 s (5×5×5 k-mesh, spin-polarised) to 7 s (432 k-points, spin-polarised, light settings) on 4 vCPUs (AMD EPYC), summing to 16 s.", "BLYP relaxation, 2 runs (4 atoms): 5 s (14×14×14 k-mesh, 4 steps) and 9 s (8×8×8 k-mesh, 5 steps) on 4 vCPUs (AMD EPYC).", "BLYP single point with band energies (4 atoms, 8×8×8 k-mesh, bands at 108 k-points): 4 s on 4 vCPUs (AMD EPYC).", "Together these used 2.3 vCPU-minutes."]}}